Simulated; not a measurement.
{"formula": "Ag2In5", "space_group": "I4/mmm", "property": "orbital make-up of the electronic states", "method": {"name": "r²SCAN, with Löwdin's projections of the states", "program": "our DFT code", "known_error": "In our tests on 61 crystals, our DFT code and VASP agreed within 0.05 eV on a centre and 1 point on a share nine times in ten, but another choice of orbitals often changes a share by 10 to 60% of itself, and typically moves a centre by 0.1 eV, or by 0.3 for an early metal's d and 0.7 for a metal's p."}, "notes": ["Our DFT code projects the states on free atoms' orbitals, made orthogonal by Löwdin's method, and our own script averages over energy, so counts and shares are approximate.", "A shell's centre is the mean energy of the middle 80% of its filled states, over all its element's atoms, and its marks are the means around their 10% and 90% points. Its count includes its share of the bonds, so a formally empty shell has one too.", "Energies are from the Fermi level, and states are counted down to −12 eV, or −17 for In 5s and In 5p. A shell may have gaps between its marks, so its centre is a mean and needn't be a level. Weight in a distant band can pull a mark far out, and the centre too.", "Densities of states are of both spins, and are converged to about 5%, except beside narrow peaks and in dips. Those at the Fermi level are averaged over about 0.1 eV, so beside a steep edge they take in its tail.", "The rest of the states lies in shells that aren't named, such as most elements' outer s, or in no orbital, as between the atoms. Most metals' empty p shells aren't projected on, so their neighbours' counts and shares take in part of that weight.", "These states are calculated without spin–orbit coupling, which would split In 5p."], "structure": {"cell": {"a": 3.396, "c": 28.316}, "sites": [["Ag", "4e", 0, 0, 0.2772], ["In", "2a", 0, 0, 0], ["In", "4e", 0, 0, 0.161], ["In", "4e", 0, 0, 0.4185]], "relaxed_in": "r²SCAN", "starting_structure": "a calculated one from the Alexandria database"}, "values": {"filled_shells": {"Ag 4d": {"electrons_per_atom": 9.8, "centre_eV": -5.16, "lower_mark_eV": -6.2, "upper_mark_eV": -4.1}, "In 5s": {"electrons_per_atom": 1.3, "centre_eV": -4.69, "lower_mark_eV": -8.5, "upper_mark_eV": -1.0}, "In 5p": {"electrons_per_atom": 1.8, "centre_eV": -3.64, "lower_mark_eV": -7.8, "upper_mark_eV": -0.6}}, "states_at_the_fermi_level_per_eV_per_atom": 0.38, "mean_states_per_eV_per_atom_in_ranges_from_the_fermi_level": {"−1.5 to 0 eV": 0.36, "−0.3 to 0 eV": 0.38, "0 to 0.3 eV": 0.39, "0 to 1.5 eV": 0.41}, "shares_at_the_fermi_level_percent": {"In 5p": 58, "In 5s": 27, "Ag 4d": 3, "the rest": 12}, "states_at_the_fermi_level_per_eV_per_atom_of_its_element": {"Ag 4d": 0.041, "In 5s": 0.14, "In 5p": 0.3}}, "ground_state": {"method": "r²SCAN", "program": "our DFT code", "energy_above_hull_meV_per_atom": 70, "magnetic_order": "none"}, "notes_on_the_results": {"notes": ["Within 1.5 eV of the Fermi level the density of states, per eV and atom and averaged over about 0.1 eV, is highest (0.46) at +0.40 eV. Within 1.5 eV of the Fermi level it is lowest (0.31) at −1.05 eV."]}, "run_times": {"this_property": ["Our DFT code, r²SCAN single point with density of states (7 atoms, 11×11×11 k-mesh, 19×19×19 k-mesh for the density of states): 31 s on 16 vCPUs (AMD EPYC)."]}}